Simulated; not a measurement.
{"formula": "Ru3Rh6Pt2", "space_group": "P-1", "property": "Bader charges", "method": {"name": "r²SCAN, with Bader's analysis of the density", "program": "our DFT code", "known_error": "In our tests on over 100 crystals, our DFT code's and VASP's mean charges of an element differed by 0.01 e in the median, and by about 0.3 e at most, in perchlorates, where our DFT code's match a calculation with all the electrons."}, "notes": ["A Bader charge is not an oxidation state: in a salt it's usually smaller, and in an alloy it also counts how the atoms share the space.", "Our own script averages the atoms' charges, and gives any maximum of the density on a bond between two like atoms of a non-metal or metalloid to those atoms.", "Electrons between the atoms, as in an electride, count as an atom's unless the density has a maximum there.", "The values leave out spin–orbit coupling."], "structure": {"cell": {"a": 4.674, "b": 6.046, "c": 6.043, "alpha": 107.63, "beta": 104.98, "gamma": 97.44}, "sites": [["Ru", "1a", 0, 0, 0], ["Ru", "2i", 0.3669, 0.2808, 0.4519], ["Rh", "2i", 0.1824, 0.6416, 0.7278], ["Rh", "2i", 0.2775, 0.4531, 0.0953], ["Rh", "2i", 0.4579, 0.0891, 0.8205], ["Pt", "2i", 0.0905, 0.8173, 0.3617]], "relaxed_in": "r²SCAN", "starting_structure": "a calculated one from the Alexandria database"}, "values": {"mean_charges_e": {"Ru": 0.25, "Rh": -0.01, "Pt": -0.36}, "mean_basin_volumes_Å3": {"Ru": 13.4, "Rh": 13.6, "Pt": 15.7}}, "ground_state": {"method": "r²SCAN", "program": "our DFT code", "energy_above_hull_meV_per_atom": 29, "magnetic_order": "none"}, "run_times": {"this_property": ["Our DFT code, r²SCAN single point with Bader charges (11 atoms, 616 k-points): 18 s on 16 vCPUs (AMD EPYC)."]}}